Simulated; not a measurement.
{"formula": "Ca6Ga2Ge", "space_group": "Immm", "property": "orbital make-up of the electronic states", "method": {"name": "r²SCAN, with Löwdin's projections of the states", "program": "our DFT code", "known_error": "In our tests on 61 crystals, our DFT code and VASP agreed within 0.05 eV on a centre and 1 point on a share nine times in ten, but another choice of orbitals often changes a share by 10 to 60% of itself, and typically moves a centre by 0.1 eV, or by 0.3 for an early metal's d and 0.7 for a metal's p."}, "notes": ["Our DFT code projects the states on free atoms' orbitals, made orthogonal by Löwdin's method, and our own script averages over energy, so counts and shares are approximate."], "caution": "The crystal's structure or ground state is in some doubt; see the notes after the results.", "values": {"filled_shells": null, "shares_at_the_fermi_level_percent": null}, "structure": {"cell": {"a": 9.855, "b": 10.051, "c": 10.851}, "sites": [["Ca", "8l", 0, 0.309, 0.2514], ["Ca", "8m", 0.1899, 0, 0.162], ["Ca", "8n", 0.2683, 0.3259, 0], ["Ga", "4g", 0, 0.1716, 0], ["Ga", "4i", 0, 0, 0.3846], ["Ge", "2b", 0, 0.5, 0.5], ["Ge", "2d", 0.5, 0, 0.5]], "relaxed_in": "r²SCAN", "starting_structure": "a calculated one from the Alexandria database"}, "ground_state": {"method": "r²SCAN", "program": "our DFT code", "energy_above_hull_meV_per_atom": 94, "magnetic_order": "ferromagnetic", "kind_of_order_is_decided_in_this_method": false}, "notes_on_the_results": {"notes": ["A run for this analysis departs from the ground state's: a moment differs by 0.90 μB. So one of the two isn't converged, or they are in different states. For that reason its figures, which follow, don't count as the crystal's values. Filled states per atom, of the shells that this analysis covers, with their centre, and in brackets their mean energies around the 10% and the 90% mark: Ga 4s, 1.6 electrons at −5.82 eV (−7.32 to −2.70); Ga 4p, 3.3 electrons at −1.31 eV (−3.44 to −0.29); Ge 4s, 1.8 electrons at −7.76 eV (−8.19 to −5.02); Ge 4p, 4.1 electrons at −1.51 eV (−2.69 to −0.60). Energies are from the Fermi level, and states are counted down to −17 eV. A shell may have gaps between its marks, and a little weight in a distant band can pull either one far out.", "A run for this analysis departs from the ground state's: a moment differs by 0.90 μB. So one of the two isn't converged, or they are in different states. For that reason its figures, which follow, don't count as the crystal's values. States at the Fermi level, per eV and per atom of each element: Ca 3d 0.406, Ga 4s 0.022, Ga 4p 0.644, Ge 4s 0.018 and Ge 4p 0.176. So the states there are 51% Ca 3d, 1% Ga 4s, 27% Ga 4p, 4% Ge 4p and 17% in other orbitals. The d shell of Ca is wide enough to take in part of its neighbours' states, so its share can be too high. All the states, of both spins, per eV and atom: 0.529 at the Fermi level. Below it they average 0.562 over 0.3 eV and 0.700 over 1.5 eV, and above it 0.729 and 0.634. Within 1.5 eV of the Fermi level, and averaged over about 0.1 eV, that density is highest (0.95) at +1.40 eV. It is lowest (0.39) at +0.85 eV.", "The remaining notes are on the crystal's structure and ground state.", "The magnetic order is undecided, since a rougher run with opposed spins, which are slight within the atomic spheres, ended near or below parallel spins and wasn't followed up. DFT often gives a metal weak moments that the real one lacks, so this one's may not be real."]}, "run_times": {"this_property": ["Our DFT code, r²SCAN single point with density of states, 8 runs (18 atoms, 10×10×10 k-mesh for the density of states, spin-polarised): from 2.4 min to 5.0 min (both of those: 5×5×5 k-mesh) on 16 vCPUs, summing to 29 min.", "Of these, the runs added for the analysis of the shells (methods run: r²SCAN) used 3.7 vCPU-hours.", "Of these, the runs added for the analysis of the Fermi level (methods run: r²SCAN) used 4.1 vCPU-hours.", "A calculation may also rest on runs that weren't added for it."]}}